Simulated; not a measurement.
{"step": "CH3OH* → CH3* + OH*", "covered_by": "Cl*, 8 in the cell, or 7.2 a nm²", "face": "Mo(321)", "about": "Part of a network of reactions for the thermal atomic layer deposition of Mo on itself. The slab was cut from the crystal at rev-vdW-DF2's lattice (a = 3.149 Å), and is 8.2 Å thick, with its lowest 45% of atoms held. It has narrow (110) terraces, between close-packed steps. In rev-vdW-DF2's tests of this slab with Cl, CO and an adatom, a finer k-mesh than the energies' moved an energy of adsorption by up to 0.02 eV (0.9%), a wider cell (where the site was the same) by 0.010 eV (0.5%), and more held layers by 0.007 eV (0.4%), where the percentages are of those energies' mean size.", "method": "Plane-wave PAW DFT in our DFT code. rev-vdW-DF2 made the structures and vibrations, from starts that learned potentials proposed, and r²SCAN+rVV10, optB88-vdW and RPBE are single points on those structures. optB88-vdW is close kin to rev-vdW-DF2, so their agreement shows little. RPBE has no dispersion, so it binds large fragments too weakly, to the slab and to each other. A star marks what is adsorbed. Energies are electronic, with no zero-point energy unless they say so. PET-MAD ran with D3 dispersion. The slab is Mo66, with its lowest 30 atoms held, in a cell of 1.11 nm² by 25 Å, with a dipole correction. Its k-mesh is 2×2 shifted for structures and 3×3 for energies, which are extrapolated from a Gaussian smearing of 0.2 eV. Each energy had a search for lower electronic states. rev-vdW-DF2's also tested for a magnet, and the other methods have spin only where it found one. In a bond or a structure the slab's atoms are marked (s) and the layer's (l), and z is from the slab's highest atom under the layer alone. Atoms count as bonded within 1.22 times the sum of their covalent radii plus 0.1 Å, and hollows of different stacking aren't told apart. Wavenumbers are with the slab held still, so by the reduced mass the stretch of a bond to one of its atoms is too low, by up to about half where that atom is much the lighter. The layer is held still too, so the stretch of a heavy atom's bond to one of its light atoms can be several times too low. The layer's copies are spectators, and whatever the equation names is added to them. Every structure has that same count, which stay whole on the slab but are arranged anew, and its energy is taken against the layer alone, as its own search arranged it, which needn't be the lowest way. What is added can squeeze the spectators into the rest of a small cell, which can cost more than on a wide face at this coverage. Only a metal atom that is added, bare or in a complex, may bond to spectators, and not if one of its ligands is their like. Any other bond to one counts as another species, and so as another step. Whether such a layer would form, or last at a process's temperature, isn't tested here. Each reactant and product is at its lowest found, in a cell of its own with the whole layer.", "the_layer_alone_in_rev-vdW-DF2": {"copies_by_their_bonds": {"Cl to 2 Mo": 5, "Cl to 3 Mo": 3}}, "search": "The learned potential PET-MAD began 18 scans and 40 guesses with the bonds half made, tried tops in 96 further arrangements of the spectators, and refined the lowest. DFT tried 3 of its lowest paths, and a lower one may exist. Moves between sites, of the spectators too, are taken to be faster than the step.", "known_errors": ["Against 15 barriers of small molecules on Ru, Rh, Ir and NiAl, derived from measurements (three are those of functionals that match molecular beams, one of them RPBE), the mean absolute error was 0.41 eV (46% of the mean size) in rev-vdW-DF2, 0.50 (55%) in r²SCAN+rVV10, 0.35 (39%) in optB88-vdW and 0.16 (18%) in RPBE. On average rev-vdW-DF2 put the 7 from the gas 0.56 eV (77%) too low, the 5 splittings on the surface 0.29 eV (31%) too low and the 3 recombinations 0.28 eV (22%) too high. In rev-vdW-DF2, 29 differences between them of over 0.2 eV (0.87 on average) were 58% off, and 86% had the right sign. So rev-vdW-DF2 missed our pass mark (0.2 eV and 25%, with differences under 50% off and 85% right in sign). RPBE met it. Trends between faces are barely tested. No measured case had a halogen, a precursor or a large ligand, or was on Mo or a silicide.", "That check is of clean faces. Among spectators only two values were checked, water's binding among O on Ru and CO's barrier to burning among O on Rh (with 0.44 of a layer, against the measured 0.5), and the mean absolute error was 0.18 eV (20% of the mean size) in rev-vdW-DF2, 0.33 (37%) in r²SCAN+rVV10, 0.18 (21%) in optB88-vdW and 0.27 (30%) in RPBE. These are too few for a pass.", "A lower arrangement may exist. A fragment that is no step's reactant has seldom had such a start.", "Of 161 random states and tops on covered faces, a search twice as long from another seed found one lower by over 0.1 eV for 29 (18%), by 1.12 eV at most, and only a higher one for 25. It found one for 1 of the 2 that had none.", "In 14 random cases with no spin in the narrower cells, VASP's r²SCAN+rVV10 gave the saddles' heights over their two ends within 0.008 eV of this program's on average (1.0% of their mean size), and 0.04 eV at worst."], "outcome": "The top is a saddle that was converged on DFT's forces, with a negative curvature along its mode. DFT relaxations from its two sides gave the structures before and after it. Those could stop at 0.05 eV/Å, so either may be a shelf and no true minimum.", "top_above_the_reactants_eV": {"covered": {"rev-vdW-DF2": 0.97, "r²SCAN+rVV10": 0.94, "optB88-vdW": 0.92, "RPBE": 0.92, "range": "0.05 eV, 5% of their mean size (0.05 eV without RPBE)"}, "clean": {"rev-vdW-DF2": 0.79, "r²SCAN+rVV10": 0.77, "optB88-vdW": 0.72, "RPBE": 0.74}}, "top_above_the_free_molecule_eV": {"covered": {"rev-vdW-DF2": 0.0, "r²SCAN+rVV10": -0.2, "optB88-vdW": -0.09, "RPBE": 0.8, "range": "1.00 eV, 367% of their mean size (0.20 eV without RPBE)", "signs": "differ, but only by RPBE's"}, "clean": {"rev-vdW-DF2": -0.25, "r²SCAN+rVV10": -0.43, "optB88-vdW": -0.32, "RPBE": 0.29}}, "top_above_the_products_eV": {"covered": {"rev-vdW-DF2": 2.47, "r²SCAN+rVV10": 2.65, "optB88-vdW": 2.37, "RPBE": 2.19, "range": "0.46 eV, 19% of their mean size (0.28 eV without RPBE)"}, "clean": {"rev-vdW-DF2": 3.09, "r²SCAN+rVV10": 3.31, "optB88-vdW": 3.03, "RPBE": 3.0}}, "reaction_energy_eV": {"covered": {"rev-vdW-DF2": -1.5, "r²SCAN+rVV10": -1.7, "optB88-vdW": -1.45, "RPBE": -1.26, "range": "0.44 eV, 30% of their mean size (0.25 eV without RPBE)", "signs": "agree"}, "clean": {"rev-vdW-DF2": -2.3, "r²SCAN+rVV10": -2.55, "optB88-vdW": -2.31, "RPBE": -2.26}}, "rise_of_the_top_from_the_clean_face_eV": {"rev-vdW-DF2": 0.25, "r²SCAN+rVV10": 0.23, "optB88-vdW": 0.23, "RPBE": 0.51, "range": "0.28 eV, 92% of their mean size (0.02 eV without RPBE)", "signs": "agree"}, "rates": {"about": "By transition-state theory, at kT/h over the highest in free energy of the top and the two sides, with no tunnelling, diffusion or count of equivalent paths. Where two fragments meet, a constant is per site, and is to be multiplied by both coverages. The adsorbate's atoms vibrate harmonically on a rigid slab, with imaginary modes and those under 50 cm⁻¹ raised to that, which understates the entropy of what is loosely bound. They leave out the layer's own vibrations and the entropy of its arrangements.", "°C": [200, 300, 400], "forward": {"rev-vdW-DF2_zero_point_change_to_the_top_eV": -0.13, "rev-vdW-DF2_prefactor_over_the_top_at_300_°C_per_s": "3.3e+13", "log10_rate_constant_per_s": {"rev-vdW-DF2": [4.4, 6.1, 7.3], "r²SCAN+rVV10": [4.7, 6.4, 7.5], "optB88-vdW": [5.0, 6.6, 7.7], "RPBE": [4.9, 6.5, 7.7], "range": [0.6, 0.5, 0.4], "range_without_RPBE": [0.6, 0.5, 0.4]}}, "backward": {"rev-vdW-DF2_zero_point_change_to_the_top_eV": -0.03, "rev-vdW-DF2_prefactor_over_the_top_at_300_°C_per_s": "1.0e+14", "log10_rate_constant_per_s": {"rev-vdW-DF2": [-12.1, -7.5, -4.2], "r²SCAN+rVV10": [-14.0, -9.0, -5.5], "optB88-vdW": [-11.0, -6.6, -3.4], "RPBE": [-9.1, -5.0, -2.1], "range": [4.9, 4.0, 3.4], "range_without_RPBE": [3.0, 2.4, 2.1]}}, "from_the_gas": {"about": "Of an ideal gas that is trapped at every collision, and then either leaves or takes this step, on 15 sites a nm². It assumes a free way to where the path begins, which may be a ready hole in the layer, so the real chance may be orders of magnitude lower.", "collisions_per_site_and_s_at_10_Pa": [14000.0, 13000.0, 12000.0], "log10_chance_per_collision_if_the_way_in_is_free": {"rev-vdW-DF2": [-2.9, -2.8, -2.8], "r²SCAN+rVV10": [-0.8, -1.1, -1.2], "optB88-vdW": [-1.9, -2.0, -2.0], "RPBE": [-11.4, -9.9, -8.8], "range": [10.6, 8.8, 7.6], "range_without_RPBE": [2.1, 1.7, 1.6]}}}, "in_rev-vdW-DF2": {"apart": {"CH3OH*": "O to 2 Mo", "CH3*": "C to 2 Mo", "OH*": "O to 2 Mo"}, "along_the_path": {"before": {"eV_against_the_top_on_the_structures_mesh": -0.81, "parting_C1–O5_Å": 1.47, "bonded": "O to 2 Mo"}, "top": {"eV_against_the_top_on_the_structures_mesh": 0.0, "parting_C1–O5_Å": 2.08, "bonded": "O to 2 Mo"}, "after": {"eV_against_the_top_on_the_structures_mesh": -1.81, "parting_C1–O5_Å": 2.88, "bonded": "C to 2 Mo; O to 2 Mo"}}, "at_the_top": {"bonds_to_the_slab_Å": {"O5–Mo(s)": [2.12, 2.16]}, "own_bonds_Å": {"C1–H2": 1.09, "C1–H3": 1.09, "C1–H4": 1.09, "O5–H6": 0.98}, "bader_charge_e": -0.27, "bader_charges_e": {"C1": 0.02, "H2": 0.07, "H3": 0.07, "H4": 0.07, "O5": -1.05, "H6": 0.56}, "work_function_eV": {"the_layer_alone": 5.08, "with_it": 4.58}, "moment_of_the_cell_μB": 0.51, "wavenumbers_cm-1": "420i 66 88 126 174 327 382 584 601 690 838 911 1364 1370 3010 3181 3189 3535", "to_the_nearest_spectators_Å": ["O5–Cl(l) 2.99", "O5–Cl(l) 2.99", "H2–Cl(l) 3.05"], "structure_Å": "C1 0.00 0.00 2.96; H2 -0.44 -0.67 2.23; H3 0.95 -0.29 3.42; H4 -0.66 0.68 3.49; O5 0.77 1.36 1.58; H6 1.24 1.92 2.24; Mo(s) 1.93 0.64 -0.04; Mo(s) -0.01 2.52 -0.07; Cl(l) -0.34 4.13 1.74; Cl(l) 3.64 0.52 1.72; Cl(l) -2.91 0.32 0.73"}}, "doubts": ["The barrier to getting through the layer from the gas has no estimate here, and may be what limits this step."], "run_times": ["a search for a fragment's layers with the learned potential PET-MAD (84 atoms): 1,745 s on 16 vCPUs (AMD EPYC).", "anneals by molecular dynamics, and relaxations with a learned potential, and not DFT (74 atoms): 164 s on one shared H100.", "relaxations with a learned potential, and not DFT (74 atoms): 1 s on one shared H100.", "rev-vdW-DF2 relaxation of a slab in our DFT code, 4 runs (74 atoms): 88 to 108 s each on 16 vCPUs (AMD EPYC).", "rev-vdW-DF2 single point on a slab in our DFT code, with a search for lower electronic states, 4 runs (74 to 80 atoms): 23 to 842 s each on 16 vCPUs (AMD EPYC, Intel Xeon).", "a search for a fragment's poses with the learned potential PET-MAD (72 atoms): 202 s on 16 vCPUs (Intel Xeon).", "a search for a step's saddles with the learned potential PET-MAD, 2 runs (72 to 80 atoms): 1,015 to 1,854 s each on 16 vCPUs (AMD EPYC).", "a search for a fragment's poses among spectators with the learned potential PET-MAD (80 atoms): 438 s on 16 vCPUs (Intel Xeon).", "rev-vdW-DF2 search for a saddle and its ends in our DFT code, with the learned potential PET-MAD choosing the steps, 2 runs (80 atoms): 1,887 to 3,987 s each on 16 vCPUs (Intel Xeon).", "r²SCAN+rVV10 single point on a slab in our DFT code, with a search for lower electronic states, 3 runs (74 to 80 atoms): 201 to 7,822 s each on 16 vCPUs (AMD EPYC, Intel Xeon).", "optB88-vdW single point on a slab in our DFT code, with a search for lower electronic states, 3 runs (74 to 80 atoms): 78 to 784 s each on 16 vCPUs (AMD EPYC, Intel Xeon).", "RPBE single point on a slab in our DFT code, with a search for lower electronic states, 3 runs (74 to 80 atoms): 65 to 448 s each on 16 vCPUs (AMD EPYC, Intel Xeon).", "rev-vdW-DF2 force constants of an adsorbate by finite differences in our DFT code, 2 runs (80 atoms): 785 to 2,112 s each on 16 vCPUs (AMD EPYC, Intel Xeon)."]}